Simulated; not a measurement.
{"formula": "Pd2ZnSi", "space_group": "Cmcm", "property": "plasma frequency and Fermi velocity", "method": {"name": "r²SCAN", "program": "The DFT code and BoltzTraP2 26.3.1", "known_error": "In our tests on 28 metals, its plasma frequencies missed the measured ones by 13% in the median and were mostly too high, most of all in the magnets Fe and FeSn, at 1.7 and 2.6 times the measured."}, "notes": ["BoltzTraP2 interpolated the bands from 770 irreducible k-points. The sums over the Fermi surface are at 300 K, without spin–orbit coupling. The plasma frequency is Drude's, unscreened. All electrons are taken to have one mean free path λ, which isn't calculated. Correlations that make electrons heavier are left out."], "structure": {"cell": {"a": 3.016, "b": 10.548, "c": 7.156}, "sites": [["Pd", "8f", 0, 0.1335, 0.0405], ["Zn", "4c", 0, 0.4738, 0.25], ["Si", "4c", 0, 0.7498, 0.25]], "relaxed_in": "r²SCAN", "starting_structure": "a calculated one from the Alexandria database"}, "values": {"plasma_frequency_eV": 4.74, "rms_fermi_velocity_1e5_m_per_s": 7.56, "resistivity_times_mean_free_path_1e-16_ohm_m2": 17.4, "lowest_plasma_frequency_eV": 4.19, "highest_plasma_frequency_eV": 5.05, "resistivity_times_mean_free_path_along_best_axis_1e-16_ohm_m2": 15.3, "resistivity_times_mean_free_path_along_worst_axis_1e-16_ohm_m2": 22.7}, "ground_state": {"method": "r²SCAN", "program": "dft", "energy_above_hull_meV_per_atom": 39, "magnetic_order": "none"}, "notes_on_the_results": {"notes": ["The plasma frequency is 5.05 eV along a, 4.92 along b and 4.19 along c, with a root mean square of 4.74. On their own k-mesh, these sums have 0.21 states per eV and atom at the Fermi level.", "The resistivity times λ is 15.3 × 10⁻¹⁶ Ω m² along b, 16.0 along a and 22.7 along c, with a harmonic mean of 17.4."]}, "run_times": {"this_property": ["r²SCAN single point with band energies (8 atoms, 432 k-points, bands at 120 k-points): 17 s on 4 vCPUs (AMD EPYC).", "r²SCAN single point with band energies, 4 runs (8 atoms, 432 k-points): from 9 s (bands at 339 k-points) to 13 s (bands at 770 k-points) on 16 vCPUs (AMD EPYC), summing to 47 s.", "BoltzTraP2, band interpolation and Boltzmann transport, 3 runs (8 atoms, 6 bands): from 16 s (120 irreducible k-points) to 18 s (770 irreducible k-points) on 4 vCPUs (AMD EPYC), summing to 51 s.", "Together these used 17 vCPU-minutes."]}}